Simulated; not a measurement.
{"formula": "Pd4Cu5", "space_group": "Immm", "property": "Bader charges", "method": {"name": "r²SCAN, with Bader's analysis of the density", "program": "our DFT code", "known_error": "In our tests on over 100 crystals, our DFT code's and VASP's mean charges of an element differed by 0.01 e in the median, and by about 0.3 e at most, in perchlorates, where our DFT code's match a calculation with all the electrons."}, "notes": ["Sites are numbered by element in the order of the structure's list, and are given only where an element's atoms differ by 0.05 e or more.", "A Bader charge is not an oxidation state: in a salt it's usually smaller, and in an alloy it also counts how the atoms share the space.", "Our own script averages the atoms' charges, and gives any maximum of the density on a bond between two like atoms of a non-metal or metalloid to those atoms.", "Electrons between the atoms, as in an electride, count as an atom's unless the density has a maximum there."], "structure": {"cell": {"a": 2.733, "b": 8.099, "c": 10.65}, "sites": [["Pd", "8l", 0, 0.3288, 0.3421], ["Cu", "2a", 0, 0, 0], ["Cu", "4g", 0, 0.3494, 0], ["Cu", "4i", 0, 0, 0.3322]], "relaxed_in": "r²SCAN", "starting_structure": "a calculated one from the Alexandria database"}, "values": {"mean_charges_e": {"Pd": -0.23, "Cu": 0.18}, "charges_of_unlike_sites_e": {"Cu1": 0.25, "Cu2": 0.15, "Cu3": 0.19}, "mean_basin_volumes_Å3": {"Pd": 15.3, "Cu": 11.3}}, "ground_state": {"method": "r²SCAN", "program": "our DFT code", "energy_above_hull_meV_per_atom": 30, "magnetic_order": "none"}, "run_times": {"this_property": ["Our DFT code, r²SCAN single point with Bader charges (9 atoms, 864 k-points): 47 s on 4 vCPUs (AMD EPYC)."]}}